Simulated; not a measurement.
{"formula": "BaGeSiS4", "space_group": "P2_1/m", "property": "orbital make-up of the electronic states", "method": {"name": "r²SCAN+rVV10, with Löwdin's projections of the states", "program": "our DFT code", "known_error": "In our tests on 61 crystals, our DFT code and VASP agreed within 0.05 eV on a centre and 1 point on a share nine times in ten, but another choice of orbitals often changes a share by 10 to 60% of itself, and typically moves a centre by 0.1 eV, or by 0.3 for an early metal's d and 0.7 for a metal's p."}, "notes": ["Our DFT code projects the states on free atoms' orbitals, made orthogonal by Löwdin's method, and our own script averages over energy, so counts and shares are approximate.", "A shell's centre is the mean energy of the middle 80% of its filled states, over all its element's atoms, and its marks are the means around their 10% and 90% points. Its count includes its share of the bonds, so a formally empty shell has one too.", "Energies are from the valence-band top, and states are counted down to −17 eV. A shell may have gaps between its marks, so its centre is a mean and needn't be a level. Weight in a distant band can pull a mark far out, and the centre too.", "The shares of the highest filled and the lowest empty state are means over any states that are degenerate with them. Those within 0.3 eV can differ, since a flatter band nearby can outweigh that state.", "The rest of the states lies in shells that aren't named, such as most elements' outer s, or in no orbital, as between the atoms. Most metals' empty p shells aren't projected on, so their neighbours' counts and shares take in part of that weight.", "The empty d shell of Ba is projected on for the shares, and not for the counts.", "The d shell of Ba is wide enough to take in part of the neighbours' states, so its weight in the filled states can be too high.", "These states are calculated without spin–orbit coupling, which would split Ba 5p.", "The remaining notes are on the crystal's structure and ground state.", "The gap in r²SCAN+rVV10 is typically 20 to 30% too narrow, by our tests."], "values": {"filled_shells": {"Ba 5p": {"electrons_per_atom": 6.0, "centre_eV": -12.14, "lower_mark_eV": -12.9, "upper_mark_eV": -11.5}, "Ge 4s": {"electrons_per_atom": 1.8, "centre_eV": -6.23, "lower_mark_eV": -11.7, "upper_mark_eV": -0.5}, "Ge 4p": {"electrons_per_atom": 2.0, "centre_eV": null, "lower_mark_eV": null, "upper_mark_eV": -0.6}, "Si 3p": {"electrons_per_atom": 2.2, "centre_eV": null, "lower_mark_eV": null, "upper_mark_eV": -2.9}, "S 3p": {"electrons_per_atom": 4.8, "centre_eV": -2.28, "lower_mark_eV": -5.6, "upper_mark_eV": -0.5}}, "shares_within_0.3_eV_of_the_valence_band_top_percent": {"S 3p": 78, "Ge 4s": 9, "Ge 4p": 7, "Ba 5d": 3, "the rest": 2}, "shares_within_0.3_eV_of_the_conduction_band_bottom_percent": {"Ge 4p": 30, "Ba 5d": 20, "S 3p": 13, "Si 3p": 6, "Ge 4s": 4, "the rest": 26}, "shares_of_the_highest_filled_state_percent": {"S 3p": 98, "Ba 5d": 1, "the rest": 1}, "shares_of_the_lowest_empty_state_percent": {"Ge 4p": 29, "Ba 5d": 19, "S 3p": 13, "Si 3p": 6, "Ge 4s": 5, "the rest": 28}}, "structure": {"cell": {"a": 7.403, "b": 6.544, "c": 7.725, "beta": 108.06}, "sites": [["Ba", "2e", 0.012, 0.25, 0.2469], ["Ge", "2e", 0.4877, 0.25, 0.2362], ["Si", "2e", 0.309, 0.25, 0.7721], ["S", "2e", 0.072, 0.25, 0.8646], ["S", "2e", 0.585, 0.25, 0.9694], ["S", "4f", 0.2856, 0.5049, 0.5933]], "relaxed_in": "r²SCAN+rVV10", "starting_structure": "a calculated one from the Alexandria database"}, "ground_state": {"method": "r²SCAN+rVV10", "program": "our DFT code", "energy_above_hull_meV_per_atom": 30, "magnetic_order": "none"}, "notes_on_the_results": {"notes": ["Part of Ge 4p lies far down, among the s bands, which pull its lower mark down to −12.5 eV, and can pull its centre too, which comes out at −3.70 eV, so neither is given as a value.", "Part of Si 3p lies far down, among the s bands, which pull its lower mark down to −13.0 eV, and can pull its centre too, which comes out at −6.86 eV, so neither is given as a value.", "The highest energy at which Ba 5p holds most of the states is −11.74 eV, with no empty range between that and the next filled states."]}, "run_times": {"this_property": ["Our DFT code, r²SCAN+rVV10 single point with density of states, 2 runs (14 atoms, 4×4×4 k-mesh, 576-point k-mesh for the density of states): 34 to 39 s each on 16 vCPUs (AMD EPYC).", "Of these, the runs added for the analysis of the shells (methods run: r²SCAN+rVV10) used 10 vCPU-minutes.", "Of these, the runs added for the analysis of the band edges (methods run: r²SCAN+rVV10) used 9.1 vCPU-minutes.", "A calculation may also rest on runs that weren't added for it."]}}